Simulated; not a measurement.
{"material": "Pm-3m YPt₃(100) on Fm-3m TiC(100)", "family": "joints between two conductors", "design": {"substrate": "TiC", "film": "YPt3", "fit": 1}, "method": "One abrupt interface between two stoichiometric slabs in vacuum, at 0 K, with the film strained to the substrate. Indices are on the axes of each space group's standard setting. Each crystal was relaxed beforehand in r²SCAN+rVV10 in VASP. The learned potential PET-MAD ranked its faces and endings, and with D3 chose the arrangement, and but for magnetic metals and some other magnets set the film's thinning and inner displacements and each slab's far face, which DFT holds as they are. r²SCAN+rVV10 in our DFT code (PAW, 480 eV, dipole correction) relaxed up to 6 Å on each side of the interface, and the same atoms of each slab alone, for up to three pairs of endings. The values are those of the pair with the highest work of separation less the cost of its two cuts, which is the potential's less what the bare slabs gain in DFT.", "check_against_measurements": {"summary": "The works were compared with published values for 30 pairs. The 6 pairs of solid elements, whose values rest on estimated surface energies, were 0.27 J/m² off (root mean square), but the 24 of a metal on a carbide, nitride or boride, mostly measured as liquid drops and then raised by 28% (the median by which the solid metals' calculated surface energies exceed their liquids' measured surface tensions), were 1.3 J/m² too high on average, and their differences hardly beat predicting none (1.15 against 1.26 J/m²). The work functions of 41 faces, nearly all of elements, were 0.31 eV off, and 0.11 eV too low on average. Works between other compounds, and the distance, are unchecked. About a fifth of the library was added after this comparison: most of its magnets, ordered alloys and semimetals, every crystal of over 24 atoms, and those with Pr, Nd or a noble gas.", "properties": {"work of separation": {"bar": "missed, with an error in a change of 1.18 J/m², against a bar of 0.45 and 1.44 for predicting no change", "least_change_taken_as_resolved": "1.45 J/m²"}, "contact potential": {"bar": "missed, with an error in a change of 0.41 eV, against a bar of 0.30 and 0.82 for predicting no change", "least_change_taken_as_resolved": "0.45 eV"}}}, "warnings": ["Nothing tests how far the two crystals would react in time, or whether this interface could be grown. Other faces, endings or oxygen contents can give very different values."], "caution": "Some of these results are doubtful; see the notes after them.", "substrate": {"formula": "TiC", "space_group": "Fm-3m", "lattice_lengths_A": [4.326, 4.326, 4.326], "face": "(100)", "cells_in_the_ending": 1, "outer_planes_before_relaxing": "TiC, TiC at 2.2 Å", "on_the_relaxed_bare_face": "each element's outermost atom lies at a depth of 0.0 Å for C and 0.1 Å for Ti", "bare_work_function_eV": 4.56}, "film": {"formula": "YPt3", "space_group": "Pm-3m", "lattice_lengths_A": [4.088, 4.088, 4.088], "face": "(100)", "cells_in_the_ending": 1, "outer_planes_before_relaxing": "Pt₂, YPt at 2.0 Å", "on_the_relaxed_bare_face": "each element's outermost atom lies at a depth of 0.0 Å for Pt and 2.0 Å for Y", "note": "The lattice lengths are the unstrained crystal's, and the bare levels the strained film's.", "bare_work_function_eV": 5.16}, "fit": "5 cells of YPt₃(100) on 9 of TiC(100), with [02-1] along [011], in 84.2 Å² and 168 atoms; the film is strained by +0.4% and +0.4% in the plane and −0.4% along its normal", "values": {"work_of_separation_J_per_m2": 3.2, "shortest_distance_across_A": 2.03, "contact_potential_eV": 0.6}, "standard_errors": {}, "definitions": {"work_of_separation_J_per_m2": "The energy to part the interface into two relaxed slabs, with the film still strained.", "shortest_distance_across_A": "The shortest distance between an atom of the substrate and one of the film.", "contact_potential_eV": "The film's work function less the substrate's, on the bare faces that join."}, "search": ["the learned potential PET-MAD, with D3's dispersion, relaxed 32 placings of 2 pairs of endings, and has a work of separation of 3.62 J/m² for this one", "TiC ends, before relaxing and in one cell of its face, in TiC, TiC at 2.2 Å", "YPt₃ ends, before relaxing and in one cell of its face, in Pt₂, YPt at 2.0 Å"], "other_endings": ["in the same DFT with YPt₃ ending in YPt, Pt₂ at 2.0 Å, which ranks 0.90 J/m² behind: contact potential −0.58 eV and work of separation 2.37 J/m², with a bare work function of 3.98 eV for YPt₃ and Pt–C nearest across (its joined cell's furthest atom, of Pt, moved 0.80 Å)"], "bonding": "shortest distance across 2.03 Å (Pt–C, the film's atom first); contacts within 1.17 times their covalent radii and 0.7 Å of both atoms' shortest: Pt–C 10.7 per nm² at 2.03–2.12 Å, Pt–Ti 5.9 per nm² at 2.73–2.76 Å", "structure": {"cell_A": [[9.177, 0.0, 0.0], [0.0, 9.177, 0.0], [0.0, 0.0, 38.4]], "symbols": "Ti C Ti C Ti C Ti C Ti C Ti C Ti C Ti C Ti C Ti C Ti C Ti C Ti C Ti C Ti C Ti C Ti C Ti C Ti C Ti C Ti C Ti C Ti C Ti C Ti C Ti C Ti C Ti C Ti C Ti C Ti C Ti C Ti C Ti C Ti C Ti C Ti C Ti C Ti C Ti C Ti C Ti C Ti C Ti C Ti C Ti C Ti C Ti C Ti C Ti C Ti C Ti C Ti C Ti C Y Pt Pt Pt Y Pt Pt Pt Y Pt Pt Pt Y Pt Pt Pt Y Pt Pt Pt Y Pt Pt Pt Y Pt Pt Pt Y Pt Pt Pt Y Pt Pt Pt Y Pt Pt Pt Y Pt Pt Pt Y Pt Pt Pt Y Pt Pt Pt Y Pt Pt Pt Y Pt Pt Pt", "substrate_atoms": 108, "positions_from_the_learned_potential_A": [[1.53, 1.53, 7.59], [9.18, 0.0, 7.49], [9.18, 0.0, 9.68], [1.53, 1.53, 9.67], [1.53, 1.53, 11.83], [9.18, 9.18, 11.82], [9.18, 0.01, 13.98], [1.53, 1.53, 13.99], [1.54, 1.54, 16.14], [0.01, 9.18, 16.14], [0.04, 0.01, 18.2], [1.54, 1.51, 18.25], [1.53, 4.59, 7.59], [9.18, 3.06, 7.49], [9.18, 3.06, 9.68], [1.53, 4.59, 9.67], [1.53, 4.59, 11.83], [9.18, 3.06, 11.82], [9.18, 3.06, 13.98], [1.53, 4.58, 13.98], [1.52, 4.58, 16.14], [9.17, 3.06, 16.17], [9.17, 3.05, 18.27], [1.52, 4.6, 18.25], [1.53, 7.65, 7.59], [9.18, 6.12, 7.49], [9.18, 6.12, 9.68], [1.53, 7.65, 9.67], [1.53, 7.65, 11.83], [9.18, 6.12, 11.82], [9.17, 6.12, 13.98], [1.53, 7.65, 13.99], [1.53, 7.64, 16.11], [9.18, 6.11, 16.15], [0.02, 6.12, 18.24], [1.53, 7.65, 18.29], [4.59, 1.53, 7.59], [3.06, 0.0, 7.49], [3.06, 0.0, 9.68], [4.59, 1.53, 9.67], [4.59, 1.53, 11.83], [3.06, 9.18, 11.82], [3.06, 0.0, 13.98], [4.59, 1.53, 14.0], [4.59, 1.53, 16.15], [3.06, 9.18, 16.15], [3.04, 9.17, 18.24], [4.6, 1.54, 18.31], [4.59, 4.59, 7.59], [3.06, 3.06, 7.49], [3.06, 3.06, 9.68], [4.59, 4.59, 9.67], [4.59, 4.59, 11.83], [3.06, 3.06, 11.82], [3.06, 3.06, 13.98], [4.59, 4.59, 13.98], [4.58, 4.58, 16.14], [3.06, 3.05, 16.17], [3.07, 3.07, 18.27], [4.56, 4.59, 18.24], [4.59, 7.65, 7.59], [3.06, 6.12, 7.49], [3.06, 6.12, 9.68], [4.59, 7.65, 9.67], [4.59, 7.65, 11.83], [3.06, 6.12, 11.82], [3.06, 6.12, 13.98], [4.59, 7.65, 13.98], [4.58, 7.65, 16.13], [3.05, 6.11, 16.14], [3.02, 6.1, 18.2], [4.6, 7.63, 18.24], [7.65, 1.53, 7.59], [6.12, 0.0, 7.49], [6.12, 0.0, 9.68], [7.65, 1.53, 9.67], [7.65, 1.53, 11.83], [6.12, 9.18, 11.82], [6.12, 0.0, 13.98], [7.65, 1.53, 13.99], [7.65, 1.54, 16.14], [6.12, 0.0, 16.15], [6.14, 9.16, 18.22], [7.67, 1.53, 18.24], [7.65, 4.59, 7.59], [6.12, 3.06, 7.49], [6.12, 3.06, 9.68], [7.65, 4.59, 9.67], [7.65, 4.59, 11.83], [6.12, 3.06, 11.82], [6.12, 3.06, 13.98], [7.65, 4.59, 14.0], [7.65, 4.59, 16.14], [6.12, 3.06, 16.16], [6.12, 3.06, 18.25], [7.64, 4.58, 18.31], [7.65, 7.65, 7.59], [6.12, 6.12, 7.49], [6.12, 6.12, 9.68], [7.65, 7.65, 9.67], [7.65, 7.65, 11.83], [6.12, 6.12, 11.82], [6.12, 6.12, 13.98], [7.65, 7.65, 13.98], [7.65, 7.65, 16.13], [6.12, 6.11, 16.15], [6.09, 6.13, 18.22], [7.64, 7.67, 18.24], [4.31, 2.13, 30.91], [3.39, 8.56, 30.61], [5.23, 0.3, 28.73], [2.47, 1.22, 28.74], [4.31, 2.13, 26.68], [3.39, 8.56, 26.66], [5.17, 0.27, 24.62], [2.42, 1.16, 24.64], [4.14, 2.22, 22.67], [3.36, 8.61, 22.57], [4.56, 0.91, 20.28], [1.66, 1.74, 20.3], [6.14, 7.64, 30.91], [5.22, 4.89, 30.61], [7.06, 5.8, 28.73], [4.31, 6.72, 28.74], [6.14, 7.64, 26.68], [5.23, 4.88, 26.66], [7.12, 5.83, 24.62], [4.33, 6.76, 24.6], [6.14, 7.64, 22.4], [5.29, 4.9, 22.79], [7.64, 5.19, 20.29], [4.21, 7.53, 20.24], [0.64, 0.3, 30.91], [8.9, 6.72, 30.61], [1.56, 7.64, 28.73], [7.98, 8.56, 28.74], [0.64, 0.3, 26.68], [8.9, 6.72, 26.66], [1.56, 7.64, 24.57], [7.96, 8.52, 24.6], [0.53, 0.28, 22.47], [8.92, 6.67, 22.56], [1.53, 7.6, 20.4], [8.04, 7.76, 20.24], [2.47, 5.8, 30.91], [1.55, 3.05, 30.61], [3.39, 3.97, 28.73], [0.64, 4.89, 28.74], [2.47, 5.8, 26.68], [1.56, 3.05, 26.66], [3.38, 4.02, 24.69], [0.68, 4.93, 24.64], [2.59, 5.82, 22.48], [1.55, 3.05, 22.7], [4.49, 4.87, 20.25], [1.39, 4.41, 20.3], [7.98, 3.97, 30.91], [7.06, 1.22, 30.61], [8.9, 2.13, 28.73], [6.14, 3.05, 28.74], [7.98, 3.97, 26.68], [7.06, 1.21, 26.66], [8.91, 2.08, 24.69], [6.15, 3.05, 24.7], [8.14, 3.87, 22.66], [7.0, 1.2, 22.79], [7.79, 1.23, 20.25], [6.13, 3.04, 20.97]], "relaxed_positions_A": [[1.53, 1.53, 7.59], [9.18, 0.0, 7.49], [9.18, 0.0, 9.68], [1.53, 1.53, 9.67], [1.53, 1.53, 11.83], [9.18, 9.18, 11.82], [9.17, 0.0, 13.98], [1.53, 1.53, 13.98], [1.54, 1.54, 16.14], [0.01, 9.18, 16.13], [0.04, 0.02, 18.21], [1.54, 1.52, 18.26], [1.53, 4.59, 7.59], [9.18, 3.06, 7.49], [9.18, 3.06, 9.68], [1.53, 4.59, 9.67], [1.53, 4.59, 11.83], [9.18, 3.06, 11.82], [9.18, 3.06, 13.99], [1.53, 4.59, 13.98], [1.52, 4.58, 16.14], [9.17, 3.06, 16.16], [9.16, 3.05, 18.28], [1.52, 4.6, 18.27], [1.53, 7.65, 7.59], [9.18, 6.12, 7.49], [9.18, 6.12, 9.68], [1.53, 7.65, 9.67], [1.53, 7.65, 11.83], [9.18, 6.12, 11.82], [9.17, 6.12, 13.98], [1.53, 7.65, 13.99], [1.53, 7.65, 16.11], [9.17, 6.12, 16.14], [0.02, 6.12, 18.26], [1.53, 7.65, 18.29], [4.59, 1.53, 7.59], [3.06, 0.0, 7.49], [3.06, 0.0, 9.68], [4.59, 1.53, 9.67], [4.59, 1.53, 11.83], [3.06, 9.18, 11.82], [3.06, 0.0, 13.98], [4.59, 1.53, 13.99], [4.59, 1.53, 16.15], [3.06, 9.18, 16.14], [3.03, 9.17, 18.25], [4.61, 1.54, 18.33], [4.59, 4.59, 7.59], [3.06, 3.06, 7.49], [3.06, 3.06, 9.68], [4.59, 4.59, 9.67], [4.59, 4.59, 11.83], [3.06, 3.06, 11.82], [3.06, 3.06, 13.99], [4.59, 4.59, 13.98], [4.58, 4.59, 16.13], [3.06, 3.06, 16.16], [3.07, 3.07, 18.28], [4.56, 4.59, 18.25], [4.59, 7.65, 7.59], [3.06, 6.12, 7.49], [3.06, 6.12, 9.68], [4.59, 7.65, 9.67], [4.59, 7.65, 11.83], [3.06, 6.12, 11.82], [3.06, 6.12, 13.98], [4.59, 7.65, 13.98], [4.58, 7.65, 16.13], [3.05, 6.12, 16.13], [3.02, 6.1, 18.22], [4.59, 7.63, 18.24], [7.65, 1.53, 7.59], [6.12, 0.0, 7.49], [6.12, 0.0, 9.68], [7.65, 1.53, 9.67], [7.65, 1.53, 11.83], [6.12, 9.18, 11.82], [6.12, 0.0, 13.99], [7.65, 1.53, 13.98], [7.65, 1.53, 16.13], [6.12, 0.0, 16.15], [6.15, 9.17, 18.26], [7.68, 1.53, 18.26], [7.65, 4.59, 7.59], [6.12, 3.06, 7.49], [6.12, 3.06, 9.68], [7.65, 4.59, 9.67], [7.65, 4.59, 11.83], [6.12, 3.06, 11.82], [6.12, 3.06, 13.98], [7.64, 4.59, 13.99], [7.65, 4.59, 16.14], [6.12, 3.06, 16.16], [6.12, 3.06, 18.25], [7.63, 4.58, 18.33], [7.65, 7.65, 7.59], [6.12, 6.12, 7.49], [6.12, 6.12, 9.68], [7.65, 7.65, 9.67], [7.65, 7.65, 11.83], [6.12, 6.12, 11.82], [6.12, 6.12, 13.99], [7.65, 7.65, 13.98], [7.65, 7.65, 16.13], [6.12, 6.12, 16.15], [6.08, 6.13, 18.25], [7.64, 7.67, 18.24], [4.3, 2.13, 30.89], [3.39, 8.56, 30.58], [5.22, 0.3, 28.71], [2.47, 1.21, 28.71], [4.31, 2.13, 26.66], [3.39, 8.55, 26.64], [5.17, 0.26, 24.61], [2.41, 1.16, 24.62], [4.12, 2.22, 22.68], [3.37, 8.61, 22.55], [4.58, 0.92, 20.31], [1.7, 1.73, 20.31], [6.14, 7.64, 30.89], [5.22, 4.89, 30.58], [7.06, 5.8, 28.71], [4.31, 6.72, 28.71], [6.14, 7.64, 26.66], [5.22, 4.88, 26.64], [7.11, 5.84, 24.6], [4.32, 6.75, 24.57], [6.14, 7.64, 22.38], [5.31, 4.89, 22.77], [7.61, 5.19, 20.32], [4.23, 7.53, 20.24], [0.63, 0.3, 30.89], [8.89, 6.72, 30.58], [1.55, 7.64, 28.71], [7.98, 8.56, 28.71], [0.64, 0.29, 26.66], [8.89, 6.72, 26.64], [1.55, 7.63, 24.54], [7.96, 8.52, 24.57], [0.53, 0.27, 22.44], [8.92, 6.67, 22.54], [1.54, 7.62, 20.41], [8.02, 7.75, 20.24], [2.47, 5.8, 30.89], [1.55, 3.05, 30.58], [3.39, 3.97, 28.71], [0.63, 4.89, 28.71], [2.47, 5.8, 26.66], [1.55, 3.05, 26.64], [3.37, 4.03, 24.67], [0.69, 4.93, 24.62], [2.58, 5.82, 22.44], [1.55, 3.05, 22.68], [4.47, 4.86, 20.27], [1.34, 4.42, 20.32], [7.98, 3.97, 30.89], [7.06, 1.22, 30.58], [8.9, 2.13, 28.71], [6.14, 3.05, 28.71], [7.98, 3.97, 26.66], [7.06, 1.21, 26.64], [8.91, 2.07, 24.67], [6.14, 3.05, 24.68], [8.16, 3.87, 22.66], [6.98, 1.21, 22.78], [7.81, 1.25, 20.28], [6.12, 3.04, 20.98]], "largest_force_eV_per_A": 0.015}, "notes_on_the_results": {"warnings": ["The joined cell has rearranged, moving an atom of Pt in YPt₃ by 1.4 Å, and another search could end elsewhere.", "Alone, the slab of YPt₃ has rearranged, moving an atom of Pt by 2.6 Å. Its bare levels are that slab's, and the work is measured against it."]}, "run_times": ["structure search with the learned potential PET-MAD and D3 (168 atoms): 223 s on 16 vCPUs (Intel Xeon).", "r²SCAN+rVV10 relaxation of a slab in our DFT code, 5 runs (60 to 168 atoms): 53 to 598 s each on 16 vCPUs (AMD EPYC).", "r²SCAN+rVV10 single point of a slab in our DFT code, 5 runs (60 to 168 atoms): 89 to 520 s each on 16 vCPUs (AMD EPYC, Intel Xeon)."]}